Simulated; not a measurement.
{"formula": "Ba2SrFe2O6", "space_group": "I4/mmm", "property": "magnetic ground state among collinear orders", "method": {"name": "r²SCAN+U (U = 2.5 eV on Fe)", "program": "dft", "known_error": "On oxides and halides with a U in our tests, it told rightly whether a magnet has a net moment or is an antiferromagnet in 158 of 184, missed measured ordered moments by 0.3 μB on average, and gave an order to 10 of 11 that really have none. Its competing phases and elements may have used one too. Put on one zero, their energies agreed within 0.13 meV per atom in nine of ten, but about one magnetic run in fifty ended in another state."}, "notes": ["The moments are spins alone, and a site's is that within a sphere whose radius is about 0.4 of its atom's shortest bond.", "A label such as O1 counts that element's sites, in the structure's order.", "In our tests on oxides, the gap in r²SCAN with a U missed measured ones by 0.5 eV on average, and was about as often too wide as too narrow."], "caution": "Some of these results are doubtful; see the notes after them.", "values": {"magnetic_order": "antiferromagnetic", "kind_of_order_is_decided_in_this_method": true, "net_moment_μB_per_formula_unit": 0.0, "site_moments_μB": {"Fe": [3.75, -3.75], "O1": [0.19, -0.19]}, "list_of_orders": [{"order": "the ground state's order (spins opposed in all of the Fe–Fe pairs at 3.99 Å, all at 4.05 Å, half at 6.92 Å and all at 6.95 Å)", "energy_meV_per_magnetic_atom": -175}, {"order": "spins opposed in all of the Fe–Fe pairs at 3.99 Å, none at 4.05 Å, half at 6.92 Å and none at 6.95 Å", "energy_meV_per_magnetic_atom": -172}, {"order": "spins opposed in half of the Fe–Fe pairs at 3.99 Å, all at 4.05 Å, half at 6.92 Å and none at 6.95 Å", "energy_meV_per_magnetic_atom": -102}, {"order": "spins opposed in half of the Fe–Fe pairs at 3.99 Å, none at 4.05 Å, half at 6.92 Å and all at 6.95 Å", "energy_meV_per_magnetic_atom": -97}, {"order": "parallel spins", "energy_meV_per_magnetic_atom": 0}]}, "structure": {"cell": {"a": 3.971, "c": 20.779}, "sites": [["Ba", "4e", 0, 0, 0.1789], ["Sr", "2a", 0, 0, 0], ["Fe", "4e", 0, 0, 0.4026], ["O", "4e", 0, 0, 0.3109], ["O", "8g", 0, 0.5, 0.0803]], "relaxed_in": "r²SCAN+U (U = 2.5 eV on Fe)", "starting_structure": "a calculated one from the Open Quantum Materials Database"}, "ground_state": {"method": "r²SCAN+U", "program": "dft", "energy_above_hull_meV_per_atom": 0}, "notes_on_the_results": {"notes": ["By their coarse meshes of k-points, the list's energies can be several meV off.", "Spins are opposed in all of the Fe–Fe pairs at 3.97 Å and in all at 4.05 Å. The pairs that O bridges at over 140° are Fe–O–Fe at 3.97 Å (160°), all opposed.", "This is the lowest state found from nine collinear starts. The list's distances and energies, per Fe, are from rougher runs with fewer k-points, on the structure relaxed from parallel spins. With the two compared states relaxed and with the full k-points, this state lies 179 meV per Fe below parallel spins. The list leaves out further states, from −7.0 up."]}}